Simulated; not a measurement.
{"formula": "MoNiAsO", "space_group": "Pmmn", "property": "band gap", "method": {"name": "HSE06, without phonons or spin–orbit coupling", "program": "dft", "known_error": "In our tests HSE06 closed several narrow gaps, of up to 0.3 eV, and an optical one of 0.75 eV. A zero can also be false where the real crystal has a lower symmetry."}, "notes": ["The calculation keeps the crystal's symmetry, so it could miss a gap that needs orbitals or charges to order, or atoms to pair."], "structure": {"origin_choice": 2, "cell": {"a": 3.041, "b": 3.663, "c": 8.636}, "sites": [["Mo", "2a", 0.25, 0.25, 0.1505], ["Ni", "2b", 0.25, 0.75, 0.5517], ["As", "2a", 0.25, 0.25, 0.6993], ["O", "2b", 0.25, 0.75, 0.0151]], "relaxed_in": "r²SCAN", "starting_structure": "a calculated one from the Open Quantum Materials Database"}, "values": {"band_gap_eV": 0.0}, "ground_state": {"method": "r²SCAN", "program": "dft", "energy_above_hull_meV_per_atom": 371, "band_gap_eV": 0.0, "magnetic_order": "none"}, "notes_on_the_results": {"notes": ["The remaining notes are on the crystal's structure and ground state.", "The crystal's relaxation began in space group P4/nmm with 8 atoms in the primitive cell, and didn't keep that symmetry."]}, "run_times": {"this_property": ["HSE06 single point with band energies (8 atoms, 216 k-points, bands at 10 k-points): 4.5 min on 16 vCPUs (Intel Xeon).", "HSE06 single point (8 atoms, 216 k-points): 76 s on 16 vCPUs (Intel Xeon).", "Together these used 92 vCPU-minutes."]}}